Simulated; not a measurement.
{"formula": "Be4Si2O7(OH)2", "space_group": "Cmc2_1", "property": "the elastic constants, and the bulk, shear and Young's moduli, in a hybrid", "method": {"name": "small strains in a hybrid, starting from the crystal as relaxed in r²SCAN0", "program": "dft", "run_in": "r²SCAN0", "as_run": ["The DFT code strained the relaxed crystal in r²SCAN0. Its stresses are corrected for a coarse k-mesh by runs of r²SCAN."], "by_quantity": ["bulk modulus: r²SCAN0, Hill's mean"], "in_general": "The crystal is strained slightly along each independent direction, in the hybrid that relaxed it and its own magnetic order. Each cell's atoms are relaxed on a coarse k-mesh, and r²SCAN's change of stress on a fine one corrects for that, except in a magnetic or correlated insulator, or where a strain nearly closes r²SCAN's gap. The moduli are Hill's means at 0 K. The DFT code relaxes the crystal and each strained cell's atoms, and gives the stresses. Our own scripts combine them and fit the constants."}, "notes": ["The DFT code strained the relaxed crystal in r²SCAN0. Its stresses are corrected for a coarse k-mesh by runs of r²SCAN."], "structure": {"cell": {"a": 8.665, "b": 15.167, "c": 4.541}, "sites": [["Be", "8b", 0.1723, 0.0526, 0], ["Be", "8b", 0.1741, 0.2799, 0.4951], ["H", "4a", 0, 0.1331, 0.7951], ["H", "4a", 0, 0.2006, 0.2816], ["Si", "8b", 0.1752, 0.3858, 0.9967], ["O", "4a", 0, 0.0882, 0.9435], ["O", "4a", 0, 0.2448, 0.4326], ["O", "4a", 0, 0.415, 0.9363], ["O", "8b", 0.2073, 0.2907, 0.8448], ["O", "8b", 0.2093, 0.0429, 0.3496], ["O", "8b", 0.2106, 0.3757, 0.3446]], "relaxed_in": "r²SCAN0", "starting_structure": "a measured one from the Crystallography Open Database"}, "values": {"bulk_modulus_in_GPa": 79, "shear_modulus_in_GPa": 83, "Young's_modulus_in_GPa": 184}, "notes_on_the_results": {"notes": ["Elastic constants in GPa (atoms relaxed under strains of about 1%, x along a and y in the plane of a and b): C₁₁ = 240, C₁₂ = 8.3, C₁₃ = 25.8, C₂₂ = 148, C₂₃ = 13.8, C₃₃ = 249, C₄₄ = 100, C₅₅ = 61.7, C₆₆ = 67.7.", "A polycrystal, by Hill's mean: bulk modulus 78.7 GPa, shear modulus 82.6 GPa, Young's modulus 184 GPa, Poisson's ratio 0.11.", "Held at r²SCAN0's lattice and not its own, and with its atoms relaxed, r²SCAN gives a bulk modulus of 76.3 GPa and a shear modulus of 80.1 GPa."]}, "run_times": {"this_calculation": ["r²SCAN relaxation in a fixed cell for the elastic constants, 7 runs (34 atoms, 64 k-points, 6 steps): 16 to 21 s each on 16 vCPUs (AMD EPYC), summing to 2.1 min.", "r²SCAN0 relaxation in a fixed cell for the elastic constants, 6 runs (34 atoms, 12 k-points, 4 steps): 16 to 24 s each on 16 vCPUs, summing to 1.9 min.", "r²SCAN single point for the elastic constants, 6 runs (34 atoms, 12 k-points): 7 to 8 s each on 4 vCPUs (AMD EPYC), summing to 43 s.", "r²SCAN single point for the elastic constants, 6 runs (34 atoms, 64 k-points): 8 to 14 s each on 16 vCPUs (AMD EPYC), summing to 60 s.", "Together these used 83 vCPU-minutes."]}}